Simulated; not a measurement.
{"fragment": "CH3", "formula": "CH3", "covered_by": "F*, 16 in the cell, or 10.1 a nm²", "face": "MnP-type RhSi(011)", "about": "Part of a network of reactions for the thermal atomic layer deposition of RhSi on itself. The slab was cut from the crystal at rev-vdW-DF2's lattice (a = 5.570, b = 3.107, c = 6.393 Å), and is 7.0 Å thick, with its lowest 50% of atoms held and Si outermost. In rev-vdW-DF2 it had the lowest surface energy of 38 endings of 9 low-index faces that aren't polar, each in its smallest cell, at chemical potentials midway between those of the film's equilibria with its two neighbouring solids. In rev-vdW-DF2's tests of this slab with Cl, CO and an adatom, a finer k-mesh than the energies' moved an energy of adsorption by up to 0.02 eV (1.2%), and more held layers by 0.05 eV (3.8%), where the percentages are of those energies' mean size. The film is taken to be this form of the crystal, though it may grow in another, or be amorphous.", "method": "Plane-wave PAW DFT in our DFT code. rev-vdW-DF2 made the structures and vibrations, from starts that learned potentials proposed, and r²SCAN+rVV10, optB88-vdW and RPBE are single points on those structures. optB88-vdW is close kin to rev-vdW-DF2, so their agreement shows little. RPBE has no dispersion, so it binds large fragments too weakly, to the slab and to each other. A star marks what is adsorbed. Energies are electronic, with no zero-point energy unless they say so. PET-MAD ran with D3 dispersion. The slab is Rh48Si48, with its lowest 48 atoms held, in a cell of 1.58 nm² by 22.5 Å, with a dipole correction. Its k-mesh is 2×2 shifted for structures and 2×2 shifted for energies, which are extrapolated from a Gaussian smearing of 0.2 eV. Each energy had a search for lower electronic states. rev-vdW-DF2's also tested for a magnet, and the other methods have spin only where it found one. In a bond or a structure the slab's atoms are marked (s) and the layer's (l), and z is from the slab's highest atom under the layer alone. Atoms count as bonded within 1.22 times the sum of their covalent radii plus 0.1 Å, and hollows of different stacking aren't told apart. Wavenumbers are with the slab held still, so by the reduced mass the stretch of a bond to one of its atoms is too low, by up to about half where that atom is much the lighter. The layer is held still too, so the stretch of a heavy atom's bond to one of its light atoms can be several times too low. The layer's copies are spectators, and whatever the equation names is added to them. Every structure has that same count, which stay whole on the slab but are arranged anew, and its energy is taken against the layer alone, as its own search arranged it, which needn't be the lowest way. What is added can squeeze the spectators into the rest of a small cell, which can cost more than on a wide face at this coverage. Only a metal atom that is added, bare or in a complex, may bond to spectators, and not if one of its ligands is their like. Any other bond to one counts as another species, and so as another step. Whether such a layer would form, or last at a process's temperature, isn't tested here.", "the_layer_alone_in_rev-vdW-DF2": {"copies_by_their_bonds": {"F to 1 Si": 13, "F to 1 Rh and 1 Si": 3}, "it_rebuilds_the_face": "It moves atoms of the slab by up to about 1.8 Å."}, "known_errors": ["Against 9 binding energies of H, O and small molecules on Ru, Rh and Ir, derived from measurements, the mean absolute error was 0.33 eV (29% of the mean size) in rev-vdW-DF2, 0.49 (43%) in r²SCAN+rVV10, 0.33 (29%) in optB88-vdW and 0.29 (25%) in RPBE. In rev-vdW-DF2, all of them were too strong. RPBE's error is mostly that of NH₃ and two alkanes, which it binds too weakly or not at all. In rev-vdW-DF2, 7 differences between them of over 0.2 eV (0.61 on average) were 25% off, and 100% had the right sign. So rev-vdW-DF2 missed our pass mark (0.2 eV and 25%, with differences under 50% off and 85% right in sign). Trends between faces are barely tested. No measured case had a halogen, a precursor or a large ligand, or was on Mo or a compound.", "That check is of clean faces. Among spectators only two values were checked, water's binding among O on Ru and CO's barrier to burning among O on Rh (with 0.44 of a layer, against the measured 0.5), and the mean absolute error was 0.18 eV (20% of the mean size) in rev-vdW-DF2, 0.33 (37%) in r²SCAN+rVV10, 0.18 (21%) in optB88-vdW and 0.27 (30%) in RPBE. These are too few for a pass.", "A lower arrangement may exist. A fragment that is no step's reactant has seldom had such a start.", "Of 161 random states and tops on covered faces, a search twice as long from another seed found one lower by over 0.1 eV for 29 (18%), by 1.12 eV at most, and only a higher one for 25. It found one for 1 of the 2 that had none.", "In 14 random cases with no spin in the narrower cells, VASP's r²SCAN+rVV10 gave the saddles' heights over their two ends within 0.008 eV of this program's on average (1.0% of their mean size), and 0.04 eV at worst."], "search": "The learned potential PET-MAD relaxed 120 starts, and then 64 changes to the lowest. Some were set aside, as it bonded to a spectator (9 starts); one of the slab's atoms left its site (5 starts); a spectator rose out of contact with the slab (3 starts). Another learned potential relaxed the lowest again. DFT relaxed 5 of the proposed structures.", "reaction": "CH3(g) → CH3*", "its_energy_eV": {"covered": {"rev-vdW-DF2": -2.42, "r²SCAN+rVV10": -2.44, "optB88-vdW": -2.55, "RPBE": -1.9, "range": "0.65 eV, 28% of their mean size (0.13 eV without RPBE)", "signs": "agree"}, "clean": {"rev-vdW-DF2": -2.63, "r²SCAN+rVV10": -2.59, "optB88-vdW": -2.62, "RPBE": -2.25}}, "rise_from_the_clean_face_eV": {"rev-vdW-DF2": 0.21, "r²SCAN+rVV10": 0.15, "optB88-vdW": 0.07, "RPBE": 0.35, "range": "0.28 eV, 144% of their mean size (0.14 eV without RPBE)", "signs": "agree"}, "in_rev-vdW-DF2": {"bonded": "C to 1 Si", "bonded_on_the_clean_face": "C to 1 Si", "bonds_to_the_slab_Å": {"C1–Si(s)": [1.88]}, "own_bonds_Å": {"C1–H2": 1.1, "C1–H3": 1.1, "C1–H4": 1.1}, "bader_charge_e": -0.55, "bader_charges_e": {"C1": -0.74, "H2": 0.06, "H3": 0.07, "H4": 0.06}, "work_function_eV": {"the_layer_alone": 6.81, "with_it": 6.59}, "to_the_nearest_spectators_Å": ["H4–F(l) 2.66", "H3–F(l) 2.66", "H2–F(l) 2.74"], "structure_Å": "C1 0.00 0.00 0.92; H2 0.89 0.59 1.16; H3 0.13 -1.02 1.29; H4 -0.87 0.45 1.42; Si(s) -0.28 -0.02 -0.94; F(l) -3.21 -0.80 1.22; F(l) -1.72 -2.72 0.44; F(l) 0.79 3.26 0.52"}, "doubts": ["Some of these results are doubtful; see the notes after them."], "notes_on_the_results": {"doubts": ["CH3*, with the layer, moves an atom of the slab by about 1.89 Å, so it doesn't simply lie on the face as that was cut.", "In rev-vdW-DF2 2 of 5 starts of CH3* didn't stay as they were. The lowest of those moved an atom of the surface by 2.5 Å, 0.19 eV above the given state."]}, "run_times": ["a search for a fragment's layers with the learned potential PET-MAD (128 atoms): 7,575 s on 16 vCPUs (AMD EPYC).", "anneals by molecular dynamics, and relaxations with a learned potential, and not DFT (112 atoms): 118 s on one shared H100.", "relaxations with a learned potential, and not DFT, 2 runs (112 to 116 atoms): 2 to 3 s each on one shared H100.", "rev-vdW-DF2 relaxation of a slab in our DFT code, 10 runs (112 to 116 atoms): 119 to 976 s each on 16 vCPUs (AMD EPYC, Intel Xeon).", "rev-vdW-DF2 single point on a slab in our DFT code, with a search for lower electronic states, 3 runs (112 to 116 atoms): 31 to 450 s each on 16 vCPUs (AMD EPYC, Intel Xeon).", "a search for a fragment's poses with the learned potential PET-MAD (100 atoms): 172 s on 16 vCPUs (AMD EPYC).", "a search for a fragment's poses among spectators with the learned potential PET-MAD (116 atoms): 811 s on 16 vCPUs (Intel Xeon).", "r²SCAN+rVV10 single point on a slab in our DFT code, with a search for lower electronic states, 2 runs (112 to 116 atoms): 174 to 248 s each on 16 vCPUs (AMD EPYC).", "optB88-vdW single point on a slab in our DFT code, with a search for lower electronic states, 2 runs (112 to 116 atoms): 50 s each on 16 vCPUs (AMD EPYC).", "RPBE single point on a slab in our DFT code, with a search for lower electronic states, 2 runs (112 to 116 atoms): 35 to 39 s each on 16 vCPUs (AMD EPYC).", "rev-vdW-DF2 force constants of an adsorbate by finite differences in our DFT code (116 atoms): 790 s on 16 vCPUs (Intel Xeon)."]}